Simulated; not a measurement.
{"formula": "Sc2CoPdC", "space_group": "P4/mmm", "property": "altermagnetism and spin splitting", "method": {"name": "r²SCAN", "program": "dft", "known_error": "Its classing of a given order agreed with a second analysis for all 137 antiferromagnets in our tests, so it is as sure as the calculated order and structure."}, "notes": ["In the calculated order, spins are opposed in all of the Co–Co pairs at 3.57 Å and in none at 4.58 Å. The real crystal's pattern can be another.", "The remaining notes are on the crystal's structure and ground state.", "r²SCAN puts the magnetic metals Cr, Fe and Co too low in energy beside many of their compounds, so one that has been made can seem unstable, most of all where that element is among its competing phases.", "r²SCAN can give a metal moments that are too large, or that the real one lacks, and can choose the wrong order."], "values": {"is_altermagnet": false, "largest_spin_moment_within_a_sphere_μB": 1.02}, "structure": {"cell": {"a": 4.576, "c": 3.565}, "sites": [["Sc", "2e", 0, 0.5, 0.5], ["Co", "1a", 0, 0, 0], ["Pd", "1c", 0.5, 0.5, 0], ["C", "1b", 0, 0, 0.5]], "relaxed_in": "r²SCAN", "starting_structure": "a calculated one from the Alexandria database"}, "ground_state": {"method": "r²SCAN", "program": "dft", "energy_above_hull_meV_per_atom": 26, "magnetic_order": "antiferromagnetic"}, "notes_on_the_results": {"notes": ["It isn't an altermagnet, since a translation takes one spin's atoms to the other's, which makes the two spins' bands the same at every k-point. None of the orders that were searched is one."]}}